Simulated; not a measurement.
{"formula": "Rb2CuCl4", "space_group": "Cmce", "property": "the elastic constants, and the bulk, shear and Young's moduli", "method": {"name": "small strains, starting from the crystal as relaxed in revPBE", "program": "our DFT code", "run_in": "revPBE", "as_run": ["Our DFT code strained the relaxed crystal, in revPBE."], "in_general": "The cell is strained slightly along each independent direction, its atoms are relaxed, and the elastic constants are read from the stresses, in the ground state's own method and magnetic order. The moduli are Hill's means for a dense polycrystal at 0 K. They say how a perfect crystal gives at first, and nothing of when it yields or breaks. Our DFT code, VASP or ABINIT gives the forces and stresses, and our own scripts fit the constants to them. Outside our DFT code they also relax the atoms, and they correct VASP's stress for its cutoff."}, "notes": ["Our DFT code strained the relaxed crystal, in revPBE."], "caution": "Some of these results are doubtful; see the notes after them.", "values": {"bulk_modulus_in_GPa": null, "shear_modulus_in_GPa": null, "Young's_modulus_in_GPa": null}, "structure": {"cell": {"a": 16.005, "b": 7.65, "c": 7.65}, "sites": [["Rb", "8d", 0.3638, 0, 0], ["Cu", "4a", 0, 0, 0], ["Cl", "8d", 0.1494, 0, 0], ["Cl", "8f", 0, 0.2117, 0.2117]], "relaxed_in": "revPBE", "starting_structure": "a measured one from the Crystallography Open Database"}, "notes_on_the_results": {"notes": ["Stiffness: a strain of about 1% moves atoms by up to 0.22 Å, too far for the stresses to be taken as linear in it, so there are no reliable elastic constants. The crystal is very soft along that motion, or unstable. Atoms of the site Cl1 move furthest, one of them roughly along c, under the strain ε₃ = +1%, ε₆ = −1.5% (x along a and y in the plane of a and b).", "A linear fit to the stresses all the same gives, in GPa, C₁₁ = 24.8, C₁₂ = 6.7, C₁₃ = 7.7, C₂₂ = 6.0, C₂₃ = 4.9, C₃₃ = 6.6, C₄₄ = 7.4, C₅₅ = 4.4, C₆₆ = 4.2 (atoms relaxed under strains of about 1%, x along a and y in the plane of a and b). Hill's mean of those gives a bulk modulus of 6.9 GPa and a shear modulus of 3.3 GPa. These numbers may be far off, and don't count as results."]}, "run_times": {"this_calculation": ["Our DFT code, revPBE relaxation in a fixed cell for the elastic constants, 7 runs (14 atoms, 144 k-points, spin-polarised): from 12 s (1 step) to 74 s (9 steps) on 16 vCPUs, summing to 5.8 min."]}}